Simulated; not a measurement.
{"formula": "MgGa2SiAs4", "space_group": "I-42m", "property": "point defect", "of": {"defect": "Li on Mg's site"}, "method": {"name": "DD-RSH-CAM supercell at one k-point, with the atoms held where r²SCAN left them after a search in PBEsol, and corrected for its size", "program": "VASP 6.6.1, with our DFT code for the band gap and the permittivities, and pydefect 0.10.1 for the correction", "known_error": "Four deep acceptors' levels were 0.4 to 1.2 eV deeper than measured."}, "notes": ["Charges from +1 to −1 were calculated, in a supercell of 48 atoms whose images lie 10.7 Å apart. There, at one mean-value k-point, away from Γ, VASP relaxed eight defect structures with PBEsol, and then, with r²SCAN, the best at each charge that the defect held. A relaxation stops, often at its first step in the second functional, once it is predicted to gain under 4 meV more in the first or 8 meV in the second, and that gain is counted. One that runs out of steps may have up to 50 meV left. The size correction (after Kumagai and Oba) uses a static permittivity of 12.5.", "Only the nearest neighbours are listed, so longer bonds may be left out.", "The remaining notes are on the crystal's structure and ground state.", "The gap in r²SCAN is typically 20 to 30% too narrow, by our tests."], "caution": "Some of these results are doubtful; see the notes after them.", "structure": {"cell": {"a": 5.769, "c": 11.111}, "sites": [["Mg", "2a", 0, 0, 0], ["Ga", "4d", 0, 0.5, 0.25], ["Si", "2b", 0, 0, 0.5], ["As", "8i", 0.2341, 0.2341, 0.3751]], "relaxed_in": "r²SCAN", "starting_structure": "a calculated one from the Alexandria database"}, "values": {"host_band_gap_eV": 1.71, "stable_charges": [0, -1], "further_charges_may_be_stable": true, "transition_levels": [{"charges": "0/-1", "above_valence_band_eV": null, "below_conduction_band_eV": null}]}, "ground_state": {"method": "r²SCAN", "program": "our DFT code", "energy_above_hull_meV_per_atom": 14, "magnetic_order": "none"}, "notes_on_the_results": {"notes": ["VASP then ran DD-RSH-CAM on two of the defect's structures and on the perfect cell, with the atoms held. Those are the states that were stable in r²SCAN or might become so, and the hybrid hasn't tested any other charge. The valence-band top is the perfect cell's highest level, moved by r²SCAN's step from its k-point to the true top, and the gap of 1.7 eV is DD-RSH-CAM's by our DFT code. DD-RSH-CAM's share of exact exchange falls from 100% at short range to 10% at long range, which is the inverse of the crystal's electronic permittivity, and is half way between at 0.4 Å.", "A carrier is widely spread in the hybrid. In so small a cell its exchange with itself and the size correction then make its level too deep, so that isn't settled. In our tests such acceptors came out 0.15 to 0.35 eV deeper than measured.", "As the Fermi level rises through the gap, the defect's charge goes from 0 to −1. (0/−1) isn't settled, and came out 0.13 eV above the valence-band top and 1.58 eV below the conduction-band bottom. No positive state was found to be stable in the gap (but no starting structure put a second hole into the first one's distortion).", "Counting from the valence-band top, the study from r²SCAN's energies, in HSE06's gap of 1.6 eV, has (0/−1) at 0.15 eV. That puts (0/−1) 1.40 eV below HSE06's conduction-band bottom. That study's energy at a charge of 0 isn't plain r²SCAN's, whose self-interaction tends to spread a carrier. The trapped hole's energy is taken from its orbital, as calculated in the same structure without that carrier.", "At a charge of −1, it has 4 As at 2.46 Å, where Mg had 4 As at 2.58 Å. At a charge of 0, with one unpaired electron and 42% of the atoms' spin on one As, it has 4 As at 2.45 to 2.60 Å, where Mg had 4 As at 2.58 Å.", "At a charge of 0 a carrier has a wide orbital, which in so small a cell gains up to 0.18 eV too much by exchange with itself, so it may be bound that much less."]}, "run_times": {"this_property": ["Our DFT code, r²SCAN DFPT permittivity and Born charges with their ground state (8 atoms, 147 k-points, 8×8×8 k-mesh for the density and further k-points of its own for the field's response): 35 s on 16 vCPUs (AMD EPYC).", "Our DFT code, RPA@r²SCAN dielectric matrix at one q-point with its ground state (8 atoms, 4 k-points, 771 empty bands, 150 eV screening cutoff): 13 s on 16 vCPUs (AMD EPYC).", "Our DFT code, DD-RSH-CAM single point (8 atoms, 75 k-points): 37 s on 16 vCPUs (AMD EPYC).", "Our DFT code, DD-RSH-CAM's screened stand-in single point with band energies (8 atoms, 75 k-points, bands at 2 k-points): 58 s on 16 vCPUs (AMD EPYC).", "Our DFT code, r²SCAN single point (8 atoms, 75 k-points): 7 s on 4 vCPUs (AMD EPYC).", "Our DFT code, HSE06 single point with band energies (8 atoms, 75 k-points, bands at 2 k-points): 46 s on 16 vCPUs (AMD EPYC).", "Our DFT code, r²SCAN single point with band energies (8 atoms, 5×5×5 k-mesh, bands at 4 k-points): 8 s on 4 vCPUs (AMD EPYC).", "Our DFT code, r²SCAN DFPT Γ-point phonons, permittivity and Born charges with their ground state (8 atoms, 147 k-points, 8×8×8 k-mesh for the density and further k-points of its own for the field's response): 46 s on 16 vCPUs (AMD EPYC).", "pydefect, finite-size charge corrections, 11 runs: 2 to 3 s each on 4 vCPUs (AMD EPYC), summing to 23 s.", "Its runs, timed or not, include those on the perfect crystal, and the semilocal search for the defect's structures."]}}